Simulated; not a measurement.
{"property": "binding energies and charge levels of a defect pair", "host": "bulk 2H-MoS₂", "formula": "MoS2", "space_group": "P6_3/mmc", "defect": "C on a site of S next to Nb on a site of Mo", "symbol": "C_S–Nb_Mo", "method": "The defects' values and the gaps are calculated by DFT, and not measured. The main ones are the hybrid HSE06's, with r²SCAN's beside them where those were obtained. The program is the DFT code, a plane-wave PAW code, at 420 eV, with one mean-value k-point in each supercell. In every functional the cell is held at the measured lattice, and the host's sites and the distances between them are r²SCAN's. At each charge r²SCAN relaxed many starts in the small cell (sites, bonds made or broken, spins and random moves), and the best of those in the main cell. HSE06 then relaxed the best few at the charges that might be stable, with further starts where a carrier might settle on one atom. Charged cells have Kumagai and Oba's correction (Phys. Rev. B 89, 195205), by our own code, with the static permittivity. Band edges are the perfect crystal's in the same functional, a hybrid's from a coarse mesh plus r²SCAN's change to a fine one, and they aren't shifted to the measured gap. As a check of the size, r²SCAN's lowest structures were relaxed again in the large cell. There is no spin–orbit coupling, dispersion term or vibrational energy. Each run's spin is collinear and fixed. Open shells with no net spin were tried only on dangling bonds in a covalent crystal, or where some moments had turned over by themselves. Holes on separate anions were mostly tried only with parallel spins, so their net spin is undecided.", "known_error": "Against 60 measured levels of pairs, most of them in Si and none a deep one in an oxide, this method's HSE06 missed by 0.09 eV on average and by at most 0.42, so close levels or spins may be in the wrong order, and 14 of the 60 came out metastable or at or beyond a band's edge. Against 18 measured binding energies HSE06 missed by 0.21 eV on average and by at most 0.74, nearly always binding too strongly. Other functionals' values weren't checked against measurements. Levels in wide-gap oxides and nitrides are probably less sure, since they move with the share of exact exchange. The large cell moved about 95% of r²SCAN's levels and bindings by 0.09 eV or less, though it tends to move a layered host's further. Searching 61 defects again, with three times the random moves, found a lower state in HSE06 for 5 of them, by 0.2 to 0.5 eV, and at 7 of 183 stable charges.", "definitions": "The two parts are nearest neighbours of their kinds of site, and an interstitial lies beside its partner or on an atom beside it. A binding energy is the separate parts' energy less the pair's, so it's positive where they attract. At a fixed charge the parts share it in the cheapest way that their counted states allow, which may leave a hole (h⁺) or an electron (e⁻) to the crystal. At a given Fermi level each has its own stable charge, and electrons come and go at that level. A neutral defect is the lowest of its neutral state and its charged ones with their carriers given to the crystal, at the band's edge or self-trapped. Each charge has the lowest sites, shape and spin that were found for it, so a level may join states on unlike sites. Levels are thermodynamic. Stable charges, structures and unlabelled values are HSE06's. A level at or just beyond an edge is of a localised state, and may lie inside the real gap, above all where HSE06's is too narrow. Another functional's values are for the same charges, from its own valence band, and may lie outside its own gap. They're left out where no such state was obtained in it, or its lowest isn't counted. A state isn't counted if a carrier has over 30% of its weight spread on the far half of the atoms, so shallow, hydrogen-like levels are missing, and such a donor or acceptor shows as charged across the gap. Nor is one in which the host breaks down at an extreme charge, by joining its anions with more holes than the parts bring or by further atoms leaving their sites, though most that have a milder charge's shape do count, as do most pairs with v_O at +2. Such states weren't searched in full. A state's energy is its cell's less the perfect cell's, with its electrons exchanged at the valence band's top and no reservoir for its atoms. Its nearest atoms are in Å from its middle. An atom's moment is the spin in its share of the cell, which can be a neighbour's dangling bond's. A small v is a vacancy.", "notes_with_values_in_HSE06_unless_they_name_another_method": ["Some of these results are doubtful; see the notes after them."], "band_gap_eV": {"HSE06": 1.44, "r2SCAN": 1.0}, "binding_energies": {"at_fixed_charge": [{"reaction": "C_S(0) + Nb_Mo(-1) → C_S–Nb_Mo(-1)", "binding_eV": {"HSE06": -0.19, "r2SCAN": -0.19, "r2SCAN_in_the_large_cell": -0.18}}, {"reaction": "C_S(-1) + Nb_Mo(-1) → C_S–Nb_Mo(-2)", "binding_eV": {"HSE06": -0.74, "r2SCAN": -0.69, "r2SCAN_in_the_large_cell": -0.63}}], "by_fermi_level_in_HSE06": [{"fermi_level": "the valence band's top", "reaction": "C_S(0) + Nb_Mo(-1) → C_S–Nb_Mo(-1)", "binding_eV": {"HSE06": -0.19}}, {"fermi_level": "mid-gap", "reaction": "C_S(-1) + Nb_Mo(-1) → C_S–Nb_Mo(-1) + e⁻", "binding_eV": {"HSE06": -0.28}}, {"fermi_level": "the conduction band's bottom", "reaction": "C_S(-2) + Nb_Mo(-1) → C_S–Nb_Mo(-2) + e⁻", "binding_eV": {"HSE06": -0.77}}], "between_neutral_defects_in_HSE06": {"binding_eV": {"HSE06": -0.19}, "with_their_carriers_in_the_crystal": ["C_S–Nb_Mo(-1)", "Nb_Mo(-1)"]}}, "stable_charges_in_HSE06": [-1, -2], "charge_transition_levels": [{"transition": "(-1/-2)", "above_valence_band_eV": {"HSE06": 1.18, "r2SCAN": 0.88, "r2SCAN_in_the_large_cell": 0.82}, "below_conduction_band_in_HSE06_eV": 0.25}], "parts_alone": {"C_S": {"stable_charges_in_HSE06": [0, -1, -2], "charge_transition_levels": [{"transition": "(0/-1)", "above_valence_band_eV": {"HSE06": 0.63, "r2SCAN": 0.38, "r2SCAN_in_the_large_cell": 0.37}, "below_conduction_band_in_HSE06_eV": 0.8}, {"transition": "(-1/-2)", "above_valence_band_eV": {"HSE06": 1.41, "r2SCAN": 1.06, "r2SCAN_in_the_large_cell": 1.03}, "below_conduction_band_in_HSE06_eV": 0.03}]}, "Nb_Mo": {"stable_charges_in_HSE06": [-1], "charge_transition_levels": []}}, "states": [{"method": "HSE06", "charge": -1, "stable_for_fermi_levels_eV": [0.0, 1.18], "net_spin_μB": 0, "structure": "One Nb lies on a 6-fold site of Mo, with 1 C at 2.07 Å and 5 S at 2.43 to 2.48 Å. One C lies 0.73 Å from a 3-fold site of S, with 2 Mo at 2.01 Å, 1 Nb at 2.07 Å and 1 S at 2.48 Å. Those two atoms are 2.07 Å apart.", "energy_eV": {"HSE06": 1058.72}, "of_which_Kumagai_Oba_correction_eV": 0.195, "nearest_atoms": ["Nb -0.81 0.47 0.43", "C 0.81 -0.47 -0.43", "Mo 2.37 0.44 0.44", "Mo 0.80 -2.28 0.44", "S -2.46 -0.48 1.95", "S -0.82 2.37 1.95", "S -2.41 -0.47 -1.16", "S -0.80 2.32 -1.16", "S 0.81 -0.47 2.05", "Mo -4.00 0.45 0.38", "Mo -2.40 3.23 0.38", "S 3.92 -0.47 -1.14", "S 2.36 -3.17 -1.14", "Mo -2.42 -2.30 0.39", "Mo 0.78 3.25 0.39", "S -0.79 -3.15 -1.13", "S 2.33 2.26 -1.13"], "next_state_found": {"method": "HSE06", "higher_by_eV": {"HSE06": 0.72}, "net_spin_μB": 2, "structure": "One C lies 0.59 Å from a 3-fold site of S, with 2 Mo at 2.00 Å and 1 Nb at 2.18 Å. One Nb lies on a 6-fold site of Mo, with 1 C at 2.18 Å, 5 S at 2.43 to 2.46 Å and 2 Mo at 3.13 Å. Those two atoms are 2.18 Å apart. Its largest moments, in μB, are 0.70 on C, 0.23 on Nb, 0.18 on Mo and 0.18 on Mo."}}, {"method": "HSE06", "charge": -2, "stable_for_fermi_levels_eV": [1.18, 1.44], "net_spin_μB": 1, "structure": "One Nb lies on a 6-fold site of Mo, with 1 C at 2.10 Å, 5 S at 2.44 to 2.46 Å and 2 Mo at 3.10 Å. One C lies 0.57 Å from a 3-fold site of S, with 2 Mo at 2.03 Å and 1 Nb at 2.10 Å. Those two atoms are 2.10 Å apart. Its largest moments, in μB, are 0.54 on C.", "energy_eV": {"HSE06": 1059.904}, "of_which_Kumagai_Oba_correction_eV": 0.679, "nearest_atoms": ["Nb -0.80 0.46 0.50", "C 0.80 -0.46 -0.50", "Mo 2.31 0.44 0.51", "Mo 0.78 -2.22 0.51", "S -2.47 -0.45 2.03", "S -0.84 2.37 2.03", "S -2.42 -0.45 -1.08", "S -0.83 2.32 -1.08", "S 0.79 -0.45 2.16", "S 3.88 -0.44 -1.06", "S 2.32 -3.15 -1.06", "S -0.81 -3.13 -1.05", "S 2.30 2.27 -1.05", "Mo -2.44 -2.27 0.47", "Mo 0.75 3.25 0.47", "Mo -4.02 0.48 0.46", "Mo -2.43 3.24 0.46"]}, {"method": "HSE06", "charge": -3, "stable_for_fermi_levels_eV": null, "net_spin_μB": 0, "structure": "One C lies 0.53 Å from a 3-fold site of S, with 2 Mo at 1.99 Å and 1 Nb at 2.09 Å. One Nb lies on a 6-fold site of Mo, with 1 C at 2.09 Å, 5 S at 2.45 to 2.47 Å and 2 Mo at 3.03 Å. Those two atoms are 2.09 Å apart.", "energy_eV": {"HSE06": 1061.786}, "of_which_Kumagai_Oba_correction_eV": 1.39}], "search": {"charges_tried": [-5, -4, -3, -2, -1, 0, 1, 2, 3], "r2SCAN_relaxations_in_the_small_cell": 335, "r2SCAN_relaxations_in_the_main_cell": 16, "HSE06_relaxations": 7}, "host_crystal": {"lattice": "measured (Physical Review B 65, 0921051, 2002), with the atoms relaxed in r²SCAN", "primitive_cell_Å": ["3.1690 0.0000 0.0000", "-1.5845 2.7444 0.0000", "0.0000 0.0000 12.3240"], "atoms_Å": ["Mo 0.0000 1.8296 3.0810", "Mo 1.5845 0.9148 9.2430", "S 0.0000 1.8296 7.6898", "S 1.5845 0.9148 4.6342", "S 1.5845 0.9148 1.5278", "S 0.0000 1.8296 10.7962"], "static_permittivity_in_r2SCAN_xx_yy_zz": [14.9, 14.9, 6.0], "supercells": {"small": {"atoms": 72, "nearest_image_Å": 11}, "main": {"atoms": 120, "nearest_image_Å": 12.7, "matrix": [[4, 0, 0], [0, -1, -1], [3, 5, 0]], "k_point": [0.23, 0.27, 0.25]}, "large": {"atoms": 240, "nearest_image_Å": 17.6}}}, "notes_on_the_results": {"notes_with_values_in_HSE06_unless_they_name_another_method": ["Nb_Mo(0) has a state whose carrier is too diffuse for this cell (33% of it is on the far half of the atoms), which isn't counted. As the cell gives it, it would be stable by up to 0.09 eV, so a level near that band may be missing."]}, "run_times": ["search of many r²SCAN relaxations, four at a time, in the small cell, 13 runs (72 atoms): 574 to 2,459 s each on 16 vCPUs (AMD EPYC).", "r²SCAN relaxation, in the main cell, 23 runs: 59 to 202 s each on 8 vCPUs (AMD EPYC).", "HSE06 band edges, in the primitive cell (6 atoms): 14 s on 32 vCPUs (AMD EPYC).", "r²SCAN band edges, in the primitive cell, 2 runs (6 atoms): 10 s each on 32 vCPUs (AMD EPYC).", "HSE06 relaxation, in the main cell, 8 runs: 6 to 13 s each on one H100.", "r²SCAN relaxation, in the large cell: 50 s on 32 vCPUs (AMD EPYC).", "r²SCAN relaxation, in the large cell, 3 runs: 6 to 8 s each on one H100."]}